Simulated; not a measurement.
{"formula": "Zr4CuGa", "space_group": "P4/mcc", "property": "relaxed structure and formation energy", "method": {"name": "r²SCAN", "program": "dft", "known_error": "On alloys and other crystals with few anions or none in our tests, it missed measured formation enthalpies by 0.05 eV per atom and volumes by 1.5% on average. Its competing phases and elements may have used any of our builds. Put on one zero, their energies agreed within 0.13 meV per atom in nine of ten, but about one magnetic run in fifty ended in another state."}, "notes": ["A learned potential took the relaxation's first steps, and DFT finished it. No distortion of lower symmetry was looked for, except any that an order of spins or orbitals brings, so the crystal may be unstable against one.", "The hull is built from a list of measured and predicted phases of these elements, in the same method. Most of those were relaxed by a learned potential and then loosely by DFT, which in a few left the potential's cell as it was.", "In our tests the cohesive energies of 22 transition metals missed by 0.4 eV per atom on average, and a compound carries its elements' errors in proportion.", "The states at the Fermi level are averaged over about 0.1 eV.", "The formation energy is relative to ω-Zr (lower in r²SCAN than its usual form), fcc Cu and α-Ga."], "caution": "Some of these results are doubtful; see the notes after them.", "values": {"formation_energy_eV_per_atom": -0.299, "energy_above_hull_meV_per_atom": 30, "cohesive_energy_eV_per_atom": 5.21, "band_gap_eV": 0.0, "states_at_fermi_level_per_eV_per_atom": 0.98, "unenhanced_sommerfeld_coefficient_mJ_per_K2_per_mol_of_atoms": 2.31, "density_g_per_cm3": 6.96, "volume_Å3_per_atom": 19.82, "magnetic_order": "ferromagnetic", "kind_of_order_is_decided_in_this_method": false, "net_moment_μB_per_formula_unit": 0.88, "dimensions_of_bonding": 3, "is_polar": false, "nearest_neighbours_Å": {"Cu–Cu": 2.65, "Ga–Ga": 2.65, "Zr–Cu": 2.84}, "neighbours": {"Zr": "2 Cu at 2.84 Å, 2 Ga at 2.88 Å and 11 Zr at 2.96 to 3.61 Å", "Cu": "2 Cu at 2.65 Å and 8 Zr at 2.84 Å", "Ga": "2 Ga at 2.65 Å and 8 Zr at 2.88 Å"}, "lowest_mixture_of_other_formulas": [{"formula": "Zr2Cu", "space_group": "I4/mmm", "share_of_atoms": 0.5, "formation_energy_eV_per_atom": -0.128, "structure_is_from": "the Materials Project"}, {"formula": "Zr2Ga", "space_group": "I4/mcm", "share_of_atoms": 0.5, "formation_energy_eV_per_atom": -0.53, "structure_is_from": "the Materials Project"}], "energy_above_that_mixture_meV_per_atom": 30}, "structure": {"cell": {"a": 6.701, "c": 5.295}, "sites": [["Zr", "8m", 0.1535, 0.3417, 0], ["Cu", "2a", 0, 0, 0.25], ["Ga", "2c", 0.5, 0.5, 0.25]], "relaxed_in": "r²SCAN", "before_relaxation": {"source": "a calculated one from the Alexandria database", "space_group": "P4/mcc", "cell": {"a": 6.796, "c": 5.184}, "sites": [["Zr", "8m", 0.1522, 0.3428, 0], ["Cu", "2a", 0, 0, 0.25], ["Ga", "2c", 0.5, 0.5, 0.25]]}}, "notes_on_the_results": {"notes": ["Another structure of this formula, one from Alexandria in space group I422, lies 12 meV per atom below the crystal. That structure has a formation energy of −0.311 eV per atom and 19.6 Å³ per atom, and is listed with 6 atoms in its primitive cell. On its own mesh of k-points, that structure's gap is zero in r²SCAN.", "The magnetic order is undecided, since the lowest states are too close to rank with confidence. DFT often gives a metal weak moments that the real one lacks, so this one's may not be real."]}, "run_times": {"relaxation_and_ground_state": ["The learned potential PET-MAD, first guess at the structure, which DFT may not use (12 atoms): 12 s on 4 vCPUs (AMD EPYC).", "r²SCAN single point, 9 runs (12 atoms): from 12 s (128 k-points, light settings) to 2.2 min (128 k-points, spin-polarised, light settings) on 4 vCPUs (Intel Xeon), summing to 6.6 min.", "r²SCAN single point, 2 runs (spin-polarised): 12 s (12 atoms, 360 k-points) and 16 s (24 atoms, 64 k-points, light settings) on 16 vCPUs.", "r²SCAN relaxation, 2 runs (12 atoms): 20 s (160 k-points, spin-polarised, 6 steps) and 22 s (360 k-points, 4 steps) on 16 vCPUs (Intel Xeon).", "r²SCAN single point with band energies (12 atoms, 360 k-points, bands at 118 k-points, spin-polarised): 24 s on 16 vCPUs (Intel Xeon).", "Together these used 52 vCPU-minutes."]}}